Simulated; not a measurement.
{"series": "Core levels after a step on α-cristobalite SiO₂(101) with 4.9 single silanols per nm²: first WF₆ binds at O–H and loses F as HF; and in this step HY replaces the grafted group's F with Y, releasing HF", "what_changes": "the molecule HY", "about": "These values are gathered from the members' own records, and the series may have further members that aren't given here. A pair of members is compared in the methods that have both. The methods disagree on it if two put it in opposite orders, each by more than any stated margin, and it's otherwise too close to tell if one is within that margin. Signs are counted likewise. A percentage is null where the mean size is within the margin. Agreement between methods doesn't show that they're right.", "quantities": [{"quantity": "W 4f7/2 binding energy from the clean face's vacuum level, in eV", "methods_and_checks": ["Plane-wave PAW DFT in VASP 6.6.1, as the difference of total energies with and without a core hole, corrected on a surface for the hole's periodic images. Each functional takes the same structure, which r²SCAN+rVV10 in our DFT code relaxed, mostly from a learned potential's proposal. Each element's binding energies are tied to one measured line, so the functionals' agreement on their size shows little, and it's their changes between members that test them. The runs have a frozen core, and on our test molecules r²SCAN's 2p shifts of Al, Si, P and S were on average 6 to 7% larger than all-electron PySCF's, by up to 0.6 eV, and some metals' were off by as large a share or more. A small shift whose initial- and final-state parts nearly cancel can be off by a larger one. A member with unlike atoms of an element gives the sort that its note names. Unless the quantity names an element, that atom can be of another element from one member to the next, as the one that binds comes first. Outside metals each face has its own zero, its vacuum level, so a change of binding energy between faces includes that of their potentials, and spectra wouldn't show it as it stands. Members can differ in their site and coverage, and their own records have the known errors."], "members": [{"member": "H₂O", "note": "4f7/2 of W in F4HOW, bonded to O and 4 F, and to O of the surface; its own record has a doubt; its sort is unchecked against measurements. Its energy was slow to settle, probably as electrons drifted into a level that the hole pulls down, so every functional's value may include some or all of that transfer.", "r²SCAN": 43.27, "HSE06": 43.83, "PBEsol": 42.65}, {"member": "H₂O₂", "note": "4f7/2 of W in F4HO2W, bonded to 4 F and O, and to O of the surface; its own record has a doubt; its sort is unchecked against measurements. Its energy was slow to settle, probably as electrons drifted into a level that the hole pulls down, so every functional's value may include some or all of that transfer.", "r²SCAN": 42.88, "HSE06": 43.46, "PBEsol": 42.25}, {"member": "NH₃", "note": "4f7/2 of W in F4H2NW, bonded to 4 F and N, and to O of the surface; its own record has a doubt; its sort is unchecked against measurements. Its energy was slow to settle, probably as electrons drifted into a level that the hole pulls down, so every functional's value may include some or all of that transfer.", "r²SCAN": 42.91, "HSE06": 43.4, "PBEsol": 42.33}, {"member": "N₂H₄", "note": "4f7/2 of W in F4H3N2W, bonded to 4 F and 2 N, and to O of the surface; its own record has a doubt; its sort is unchecked against measurements. Its energy was slow to settle, probably as electrons drifted into a level that the hole pulls down, so every functional's value may include some or all of that transfer.", "r²SCAN": 42.52, "HSE06": 42.97, "PBEsol": 41.95}], "agreement": {"margin": 0.1, "all methods": {"on_each_member's_sign": {"agree": 4, "disagree": 0}, "on_each_pair's_order": {"agree": 5, "disagree": 0, "too_close_to_tell": 1}}, "HSE06 against r²SCAN": {"on_each_member's_sign": {"agree": 4, "disagree": 0}, "on_each_pair's_order": {"agree": 5, "disagree": 0, "too_close_to_tell": 1}, "mean_difference": 0.52, "mean_absolute_difference_as_percent_of_the_mean_size": 1.2, "mean_absolute_difference_in_changes_between_members_as_percent_of_their_mean_size": 20.2}, "PBEsol against r²SCAN": {"on_each_member's_sign": {"agree": 4, "disagree": 0}, "on_each_pair's_order": {"agree": 5, "disagree": 0, "too_close_to_tell": 1}, "mean_difference": -0.6, "mean_absolute_difference_as_percent_of_the_mean_size": 1.4, "mean_absolute_difference_in_changes_between_members_as_percent_of_their_mean_size": 9.6}}}, {"quantity": "F 1s binding energy from the clean face's vacuum level, in eV", "methods_and_checks": ["Plane-wave PAW DFT in VASP 6.6.1, as the difference of total energies with and without a core hole, corrected on a surface for the hole's periodic images. Each functional takes the same structure, which r²SCAN+rVV10 in our DFT code relaxed, mostly from a learned potential's proposal. Each element's binding energies are tied to one measured line, so the functionals' agreement on their size shows little, and it's their changes between members that test them. The runs have a frozen core, and on our test molecules r²SCAN's 2p shifts of Al, Si, P and S were on average 6 to 7% larger than all-electron PySCF's, by up to 0.6 eV, and some metals' were off by as large a share or more. A small shift whose initial- and final-state parts nearly cancel can be off by a larger one. A member with unlike atoms of an element gives the sort that its note names. Unless the quantity names an element, that atom can be of another element from one member to the next, as the one that binds comes first. Outside metals each face has its own zero, its vacuum level, so a change of binding energy between faces includes that of their potentials, and spectra wouldn't show it as it stands. Members can differ in their site and coverage, and their own records have the known errors."], "members": [{"member": "H₂O", "note": "1s of F in F4HOW, bonded to W; its own record has a doubt; its sort is unchecked against measurements. Its energy was slow to settle, probably as electrons drifted into a level that the hole pulls down, so every functional's value may include some or all of that transfer.", "r²SCAN": 691.31, "HSE06": 691.37, "PBEsol": 691.26}, {"member": "H₂O₂", "note": "1s of F in F4HO2W, bonded to W; its sort is unchecked against measurements", "r²SCAN": 691.37, "HSE06": 691.41, "PBEsol": 691.31}, {"member": "NH₃", "note": "1s of F in F4H2NW, bonded to W; its own record has a doubt; its sort is unchecked against measurements", "r²SCAN": 691.35, "HSE06": 691.34, "PBEsol": 691.31}, {"member": "N₂H₄", "note": "1s of F in F4H3N2W, bonded to W; the mean of 3 at 690.90 and 1 at 691.19 in r²SCAN; its own record has a doubt; its sort is unchecked against measurements. At least one line's energy was slow to settle, probably as electrons drifted into a level that the hole pulls down, so every functional's value may include some or all of that transfer.", "r²SCAN": 690.98, "HSE06": 690.98, "PBEsol": 690.95}], "agreement": {"margin": 0.1, "all methods": {"on_each_member's_sign": {"agree": 4, "disagree": 0}, "on_each_pair's_order": {"agree": 3, "disagree": 0, "too_close_to_tell": 3}}, "HSE06 against r²SCAN": {"on_each_member's_sign": {"agree": 4, "disagree": 0}, "on_each_pair's_order": {"agree": 3, "disagree": 0, "too_close_to_tell": 3}, "mean_difference": 0.0225, "mean_absolute_difference_as_percent_of_the_mean_size": 0.0, "mean_absolute_difference_in_changes_between_members_as_percent_of_their_mean_size": 20.7}, "PBEsol against r²SCAN": {"on_each_member's_sign": {"agree": 4, "disagree": 0}, "on_each_pair's_order": {"agree": 3, "disagree": 0, "too_close_to_tell": 3}, "mean_difference": -0.045, "mean_absolute_difference_as_percent_of_the_mean_size": 0.0, "mean_absolute_difference_in_changes_between_members_as_percent_of_their_mean_size": 8.3}}}, {"quantity": "O 1s binding energy from the clean face's vacuum level, in eV", "methods_and_checks": ["Plane-wave PAW DFT in VASP 6.6.1, as the difference of total energies with and without a core hole, corrected on a surface for the hole's periodic images. Each functional takes the same structure, which r²SCAN+rVV10 in our DFT code relaxed, mostly from a learned potential's proposal. Each element's binding energies are tied to one measured line, so the functionals' agreement on their size shows little, and it's their changes between members that test them. The runs have a frozen core, and on our test molecules r²SCAN's 2p shifts of Al, Si, P and S were on average 6 to 7% larger than all-electron PySCF's, by up to 0.6 eV, and some metals' were off by as large a share or more. A small shift whose initial- and final-state parts nearly cancel can be off by a larger one. A member with unlike atoms of an element gives the sort that its note names. Unless the quantity names an element, that atom can be of another element from one member to the next, as the one that binds comes first. Outside metals each face has its own zero, its vacuum level, so a change of binding energy between faces includes that of their potentials, and spectra wouldn't show it as it stands. Members can differ in their site and coverage, and their own records have the known errors."], "members": [{"member": "H₂O", "note": "1s of O in F4HOW, bonded to H and W; its sort is unchecked against measurements", "r²SCAN": 538.36, "HSE06": 538.43, "PBEsol": 538.3}, {"member": "H₂O₂", "note": "1s of O in F4HO2W, bonded to O and W; its own record has a doubt; its sort is unchecked against measurements. Its energy was slow to settle, probably as electrons drifted into a level that the hole pulls down, so every functional's value may include some or all of that transfer.", "r²SCAN": 539.45, "HSE06": 539.48, "PBEsol": 539.52}], "agreement": {"margin": 0.1, "all methods": {"on_each_member's_sign": {"agree": 2, "disagree": 0}, "on_each_pair's_order": {"agree": 1, "disagree": 0}}, "HSE06 against r²SCAN": {"on_each_member's_sign": {"agree": 2, "disagree": 0}, "on_each_pair's_order": {"agree": 1, "disagree": 0}, "mean_difference": 0.05, "mean_absolute_difference_as_percent_of_the_mean_size": 0.0, "mean_absolute_difference_in_changes_between_members_as_percent_of_their_mean_size": 3.7}, "PBEsol against r²SCAN": {"on_each_member's_sign": {"agree": 2, "disagree": 0}, "on_each_pair's_order": {"agree": 1, "disagree": 0}, "mean_difference": 0.005, "mean_absolute_difference_as_percent_of_the_mean_size": 0.0, "mean_absolute_difference_in_changes_between_members_as_percent_of_their_mean_size": 11.9}}}, {"quantity": "shift from the substrate's own line, of a surface atom that the species has changed, in eV", "methods_and_checks": ["Plane-wave PAW DFT in VASP 6.6.1, as the difference of total energies with and without a core hole, corrected on a surface for the hole's periodic images. Each functional takes the same structure, which r²SCAN+rVV10 in our DFT code relaxed, mostly from a learned potential's proposal. Each element's binding energies are tied to one measured line, so the functionals' agreement on their size shows little, and it's their changes between members that test them. The runs have a frozen core, and on our test molecules r²SCAN's 2p shifts of Al, Si, P and S were on average 6 to 7% larger than all-electron PySCF's, by up to 0.6 eV, and some metals' were off by as large a share or more. A small shift whose initial- and final-state parts nearly cancel can be off by a larger one. A member with unlike atoms of an element gives the sort that its note names. Unless the quantity names an element, that atom can be of another element from one member to the next, as the one that binds comes first. Outside metals each face has its own zero, its vacuum level, so a change of binding energy between faces includes that of their potentials, and spectra wouldn't show it as it stands. Members can differ in their site and coverage, and their own records have the known errors."], "members": [{"member": "H₂O", "note": "1s of surface O bonded to Si, and to W of the species; its sort is unchecked against measurements", "r²SCAN": -0.06, "HSE06": 0.01, "PBEsol": -0.04}, {"member": "H₂O₂", "note": "1s of surface O bonded to Si, and to W of the species; its sort is unchecked against measurements", "r²SCAN": 0.19, "HSE06": 0.3, "PBEsol": 0.2}, {"member": "NH₃", "note": "1s of surface O bonded to Si, and to W of the species; its own record has a doubt; its sort is unchecked against measurements", "r²SCAN": 0.47, "HSE06": 0.53, "PBEsol": 0.49}, {"member": "N₂H₄", "note": "1s of surface O bonded to Si, and to W of the species; its sort is unchecked against measurements", "r²SCAN": -0.16, "HSE06": -0.1, "PBEsol": -0.13}], "agreement": {"margin": 0.1, "all methods": {"on_each_member's_sign": {"agree": 2, "disagree": 0, "too_close_to_tell": 2}, "on_each_pair's_order": {"agree": 5, "disagree": 0, "too_close_to_tell": 1}}, "HSE06 against r²SCAN": {"on_each_member's_sign": {"agree": 2, "disagree": 0, "too_close_to_tell": 2}, "on_each_pair's_order": {"agree": 5, "disagree": 0, "too_close_to_tell": 1}, "mean_difference": 0.075, "mean_absolute_difference_as_percent_of_the_mean_size": 34.1, "mean_absolute_difference_in_changes_between_members_as_percent_of_their_mean_size": 7.5}, "PBEsol against r²SCAN": {"on_each_member's_sign": {"agree": 3, "disagree": 0, "too_close_to_tell": 1}, "on_each_pair's_order": {"agree": 5, "disagree": 0, "too_close_to_tell": 1}, "mean_difference": 0.02, "mean_absolute_difference_as_percent_of_the_mean_size": 9.1, "mean_absolute_difference_in_changes_between_members_as_percent_of_their_mean_size": 2.8}}}, {"quantity": "N 1s binding energy from the clean face's vacuum level, in eV", "methods_and_checks": ["Plane-wave PAW DFT in VASP 6.6.1, as the difference of total energies with and without a core hole, corrected on a surface for the hole's periodic images. Each functional takes the same structure, which r²SCAN+rVV10 in our DFT code relaxed, mostly from a learned potential's proposal. Each element's binding energies are tied to one measured line, so the functionals' agreement on their size shows little, and it's their changes between members that test them. The runs have a frozen core, and on our test molecules r²SCAN's 2p shifts of Al, Si, P and S were on average 6 to 7% larger than all-electron PySCF's, by up to 0.6 eV, and some metals' were off by as large a share or more. A small shift whose initial- and final-state parts nearly cancel can be off by a larger one. A member with unlike atoms of an element gives the sort that its note names. Unless the quantity names an element, that atom can be of another element from one member to the next, as the one that binds comes first. Outside metals each face has its own zero, its vacuum level, so a change of binding energy between faces includes that of their potentials, and spectra wouldn't show it as it stands. Members can differ in their site and coverage, and their own records have the known errors."], "members": [{"member": "NH₃", "note": "1s of N in F4H2NW, bonded to 2 H and W; its own record has a doubt; its sort is unchecked against measurements", "r²SCAN": 404.68, "HSE06": 404.82, "PBEsol": 404.63}, {"member": "N₂H₄", "note": "1s of N in F4H3N2W, bonded to H, N and W; its sort is unchecked against measurements", "r²SCAN": 405.59, "HSE06": 405.76, "PBEsol": 405.57}], "agreement": {"margin": 0.1, "all methods": {"on_each_member's_sign": {"agree": 2, "disagree": 0}, "on_each_pair's_order": {"agree": 1, "disagree": 0}}, "HSE06 against r²SCAN": {"on_each_member's_sign": {"agree": 2, "disagree": 0}, "on_each_pair's_order": {"agree": 1, "disagree": 0}, "mean_difference": 0.155, "mean_absolute_difference_as_percent_of_the_mean_size": 0.0, "mean_absolute_difference_in_changes_between_members_as_percent_of_their_mean_size": 3.3}, "PBEsol against r²SCAN": {"on_each_member's_sign": {"agree": 2, "disagree": 0}, "on_each_pair's_order": {"agree": 1, "disagree": 0}, "mean_difference": -0.035, "mean_absolute_difference_as_percent_of_the_mean_size": 0.0, "mean_absolute_difference_in_changes_between_members_as_percent_of_their_mean_size": 3.3}}}]}